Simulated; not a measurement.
{"title": "H* + H* → H₂(g), at the two atoms of one dimer (Ge–H and Ge–H) on H-covered Si(001)-2×1", "sort": "recombinative desorption", "process": "epitaxy on Si from the vapour, or its doping, pretreatment or contamination", "equation": "H* + H* → H₂(g)", "surface": "H-covered Si(001)-2×1: rows of dimers, eight to a cell. Each dangling bond bears H. The site is the two atoms of one dimer (Ge and Ge), which each bear H. In the equation, * marks a group on the surface.", "series": [{"series": "recombinative desorption, as the site's atoms change (reaction: H* + H* → H₂(g); crystal: Si; face: (001)-2×1; cover of the other sites: H; site: the two atoms of one dimer)", "what_changes": "the site's atoms", "here": "at the two atoms of one dimer (Ge–H and Ge–H)"}, {"series": "recombinative desorption, as the cover of the other sites changes (reaction: H* + H* → H₂(g); crystal: Si; face: (001)-2×1; at the two atoms of one dimer (Ge–H and Ge–H))", "what_changes": "the cover of the other sites", "here": "H"}, {"series": "recombinative desorption, as the reaction changes (crystal: Si; face: (001)-2×1; cover of the other sites: H; site: the two atoms of one dimer; site's atoms: Ge and Ge)", "what_changes": "the reaction", "here": "H* + H* → H₂(g), at the two atoms of one dimer (Ge–H and Ge–H)"}, {"series": "recombinative desorption, as the crystal changes (reaction: H* + H* → H₂(g); face: (001)-2×1; cover of the other sites: H; strain: that of growth on Si; at the two atoms of one dimer (Ge–H and Ge–H))", "what_changes": "the crystal", "here": "Si"}, {"series": "recombinative desorption, as the face changes (reaction: H* + H* → H₂(g); crystal: Si; cover of the other sites: H; site's atoms: Ge and Ge)", "what_changes": "the face", "here": "(001)-2×1, at the two atoms of one dimer (Ge–H and Ge–H)"}, {"series": "recombinative desorption, as the site changes (reaction: H* + H* → H₂(g); crystal: Si; face: (001)-2×1; cover of the other sites: H; site's atoms: Ge and Ge)", "what_changes": "the site", "here": "at the two atoms of one dimer (Ge–H and Ge–H)"}], "method": {"slab": "The slab has 7 atomic layers, and was built at the bulk's r²SCAN+rVV10 lattice constants. Its lowest two layers are held, as is the underside's ending of H. The top's reconstruction and cover were chosen, and weren't tested against others. For this record DFT relaxed all but the 64 held atoms of the slab's 160 (Ge₂Si₁₁₀H₄₈), in a periodic cell of 15.37 by 15.37 Å at 90° (2.36 nm²) that is 25 Å high.", "dft": "Plane-wave PAW DFT in our DFT code, with a cutoff of 510 eV (around which the plane waves fade out), the single k-point (0.25, 0.25), Gaussian smearing of 0.02 eV and a dipole correction. Each gas is one molecule in a box, at the same cutoff. Structures were converged on r²SCAN+rVV10's own forces, to 0.03 eV/Å unless a doubt says otherwise, by our optimiser, in which a learned potential only chooses the next point. Each energy is then a single point with a search for lower electronic states, magnetic ones included. The values in HSE06-D3(BJ), rev-vdW-DF2, RPBE and ωB97M-V are such single points on r²SCAN+rVV10's structures, and not those methods' own minima or saddles. RPBE has no dispersion term, so can put a state that dispersion binds, as it does a large adsorbed molecule, far too high.", "search": "Paths were searched with the potential PET-MAD (PET-MAD-S 1.6, learned from r²SCAN without spin), with D3(BJ) added. From 3 choices of reacting atoms it relaxed 190 poses with the bonds half made, tried to climb from 3 of them to saddles, and drove the bonds from 20 other starts, and found 23 paths, repeats included. 2 of the lowest paths were then tried in DFT. The record gives one that runs downhill from the gas if there is one, and otherwise the lowest, preferring those without side reactions. Each saddle has a negative curvature in DFT, and was followed down on both sides. A lower path, or another reaction altogether, may exist.", "clusters": "A value “on a cluster” is the slab's in ωB97M-V, plus the named method's less ωB97M-V's on H14Ge2Si7, which is cut from each structure around the reacting atoms, with H on its 12 cut bonds. A gas is its own cluster. Those runs are our DFT code's, all-electron and scalar-relativistic, with the functionals in x2c-TZVPPall with added diffuse functions, and with no counterpoise correction. CCSD(T) is on restricted Hartree–Fock orbitals, with a frozen core and frozen natural orbitals, in x2c-TZVPPall, and MP2 adds the step to x2c-QZVPPall with diffuse functions, without extrapolating. Whatever the cluster leaves out, such as most of a molecule's binding by dispersion, stays the hybrid's. As a test of the cut, the change from r²SCAN+rVV10 to ωB97M-V in the barrier differs by 0.04 eV between cluster and slab, or 2% of that value.", "zero_point_terms": "They are harmonic, from the vibrations of 8 atoms at and around the reacting bonds, with all the others held. Each is for r²SCAN+rVV10's own states, and needn't suit a method whose value is between others.", "warnings": "The optimiser's points go through the program's interface for dynamics, which can warn of a trajectory's energy whenever the search jumps to an unrelated structure. A real change of electronic state at a given structure shows against its single point, and is then listed as a doubt."}, "known_errors": ["This sort of step missed our check against measurements. Against 6 measured barriers to the desorption of H₂ from Si, Ge and diamond, and of HCl and HBr from Ge, with zero-point terms added and the lowest of our mechanisms for each, r²SCAN+rVV10 was off by 0.33 eV on average (15% of their mean size), and too high in 4. On the same structures the error was 0.34 eV (15%) in HSE06-D3(BJ), 0.43 eV (19%) in rev-vdW-DF2, 0.49 eV (21%) in RPBE. Of 8 differences over 0.3 eV between those cases, r²SCAN+rVV10 had the right sign in 8, and was off by 0.63 eV (39%) on average. Most of the references rest on desorption peaks with an assumed prefactor, and are uncertain by about 15%. The largest misses, on diamond, are each for one mechanism. ", "In 94 random steps of this kind, a second search with two to four times the tries found a path more than 0.1 eV lower, or one with no barrier, in 6, where barriers averaged 1.0 eV. Six slower ones hadn't ended, and neither search can find a mechanism that wasn't among its routes.", "On our structures, mostly of non-metals, VASP's single points repeated 133 of r²SCAN+rVV10's barriers to 0.008 eV on average (1% of their mean size), and 159 reaction energies to 0.012 eV (1%). A finer k-mesh moved such values by under 0.01 eV on average (under 1%), and by 0.17 eV at most.", "Energies are electronic ones, extrapolated to no smearing, with no zero-point, thermal or entropy terms and no spin–orbit coupling. They hold for this slab and coverage, and the slab's size wasn't varied for this case."], "reacting_bonds": {"site_and_mechanism": "the two groups join and leave", "bonds_to_form": ["H159–H160"], "bonds_to_break": ["Ge11–H159", "Ge12–H160"], "pairs_that_the_search_drew_together": ["Ge11–H160"]}, "outcome": "One saddle was found on the path.", "values": [{"quantity": "barrier", "definition": "The energy of the saddle less that of the surface before the step.", "eV": {"r²SCAN+rVV10": 2.28, "CCSD(T) on a cluster": 2.55, "HSE06-D3(BJ)": 2.3, "rev-vdW-DF2": 2.04, "RPBE": 2.08, "ωB97M-V": 2.6}, "agreement": "The slab's 4 methods with dispersion span 0.56 eV, or 25% of r²SCAN+rVV10's value.", "zero_point_term_to_add_eV": {"r²SCAN+rVV10": -0.12}}, {"quantity": "reverse barrier", "definition": "The energy of the saddle less that of the path's end.", "eV": {"r²SCAN+rVV10": 0.8, "CCSD(T) on a cluster": 1.01, "HSE06-D3(BJ)": 0.86, "rev-vdW-DF2": 0.93, "RPBE": 1.03, "ωB97M-V": 1.02}, "agreement": "The slab's 4 methods with dispersion span 0.22 eV, or 27% of r²SCAN+rVV10's value.", "zero_point_term_to_add_eV": {"r²SCAN+rVV10": -0.02}}, {"quantity": "reaction energy", "definition": "The energy of the products apart less that of the surface before the step. It's negative where the step releases energy. The surface after is the lowest of 3 relaxed forms.", "eV": {"r²SCAN+rVV10": 1.54, "CCSD(T) on a cluster": 1.6, "HSE06-D3(BJ)": 1.54, "rev-vdW-DF2": 1.17, "RPBE": 1.03, "ωB97M-V": 1.69}, "agreement": "The slab's 4 methods with dispersion agree on the sign, and span 0.52 eV, or 34% of r²SCAN+rVV10's value. RPBE, without dispersion, has the same sign as r²SCAN+rVV10.", "zero_point_term_to_add_eV": {"r²SCAN+rVV10": -0.14}}, {"quantity": "reaction energy before anything leaves", "definition": "The energy of the path's end less that of the surface before the step.", "eV": {"r²SCAN+rVV10": 1.48, "CCSD(T) on a cluster": 1.54, "HSE06-D3(BJ)": 1.44, "rev-vdW-DF2": 1.1, "RPBE": 1.05, "ωB97M-V": 1.59}, "agreement": "The slab's 4 methods with dispersion agree on the sign, and span 0.49 eV, or 33% of r²SCAN+rVV10's value. RPBE, without dispersion, has the same sign as r²SCAN+rVV10.", "zero_point_term_to_add_eV": {"r²SCAN+rVV10": -0.1}}, {"quantity": "desorption energy of what leaves", "definition": "The energy of the products apart less that of the path's end. It includes the surface's relaxation afterwards, and no barrier to it was searched for.", "eV": {"r²SCAN+rVV10": 0.06, "CCSD(T) on a cluster": 0.07, "HSE06-D3(BJ)": 0.09, "rev-vdW-DF2": 0.07, "RPBE": -0.02, "ωB97M-V": 0.1}, "agreement": "The slab's 4 methods with dispersion agree on the sign, and span 0.04 eV.", "zero_point_term_to_add_eV": {"r²SCAN+rVV10": -0.04}}], "rate_constants": {"about": "log₁₀ of rates in s⁻¹ over one saddle at one site, by harmonic transition-state theory. Each takes its method's energies, and r²SCAN+rVV10's quantum vibrations of the atoms that the zero-point terms cover, with those under 50 cm⁻¹ raised to that. The spread is that of the methods with dispersion. It isn't the whole error, since tunnelling, other paths, anharmonic motion and the other atoms' entropy are left out. None is given where a barrier is too low for the theory, or from a molecule that the method binds by under 3kT. They haven't been checked against measurements, and aren't rates of growth or etching.", "tables": [{"of": "From the surface before the step over the saddle.", "rates": [{"celsius": 400, "log10_per_second": {"r²SCAN+rVV10": -2.8, "CCSD(T) on a cluster": -4.9, "HSE06-D3(BJ)": -3.0, "rev-vdW-DF2": -1.0, "RPBE": -1.3, "ωB97M-V": -5.3}, "spread_in_decades": 4.3}, {"celsius": 600, "log10_per_second": {"r²SCAN+rVV10": 1.0, "CCSD(T) on a cluster": -0.6, "HSE06-D3(BJ)": 0.8, "rev-vdW-DF2": 2.4, "RPBE": 2.1, "ωB97M-V": -0.9}, "spread_in_decades": 3.3}, {"celsius": 800, "log10_per_second": {"r²SCAN+rVV10": 3.4, "CCSD(T) on a cluster": 2.1, "HSE06-D3(BJ)": 3.2, "rev-vdW-DF2": 4.5, "RPBE": 4.3, "ωB97M-V": 1.8}, "spread_in_decades": 2.7}, {"celsius": 1000, "log10_per_second": {"r²SCAN+rVV10": 5.0, "CCSD(T) on a cluster": 3.9, "HSE06-D3(BJ)": 4.9, "rev-vdW-DF2": 6.0, "RPBE": 5.8, "ωB97M-V": 3.7}, "spread_in_decades": 2.3}]}]}, "states": {"about": "All of these are r²SCAN+rVV10's, unless a key names another method. An atom's number is its place in the cell, and a bonded neighbour is any atom within about 1.3 times the sum of the covalent radii, which at a saddle can be a mere contact. Energies count from the surface before the step, with any arriving gas far away. An imaginary wavenumber is from DFT's curvature along a direction that the optimiser's model gave, so its size is a lower limit. Stiff vibrations are the harmonic ones above 1300 cm⁻¹, of the atoms around the reacting bonds alone. Bader's charges are left out where their basins were doubtful, and on a slab with covalent bonds between like atoms, where their signs can mislead. Löwdin's are on another scale, and are too positive by the electrons that their orbitals miss, as their mean shows. A slab's gap and edges are those of the whole thin slab at its k-points, surface states and underside included, so they aren't the material's own. Those points omit Γ, so they can overstate even the slab's gap, and serve only to compare states. Where a molecule has no bound empty level, its LUMO is a state of its box. The dipole is the whole cell's, and is positive where its positive end is on top.", "in_order": [{"state": "the surface before the step", "is": "a minimum", "energy_eV": 0.0, "lengths_Å": {"H159–H160": 3.61, "Ge11–H159": 1.54, "Ge12–H160": 1.54, "Ge11–H160": 3.37}, "stiff_vibrations_per_cm": [2061, 2067], "bonded_neighbours_Å": {"Ge11": "H159 1.54, Si23 2.39, Si27 2.39, Ge12 2.49", "Ge12": "H160 1.54, Si24 2.39, Si28 2.39, Ge11 2.49", "H159": "Ge11 1.54", "H160": "Ge12 1.54"}, "loewdin_charges_e": {"Ge11": 0.05, "Ge12": 0.05, "H159": -0.01, "H160": -0.01, "mean of all atoms": 0.04}, "gap_eV": {"r²SCAN+rVV10": 1.99, "HSE06-D3(BJ)": 2.44}, "band_edges_from_the_vacuum_eV": {"r²SCAN+rVV10": {"highest_filled": -5.37, "lowest_empty": -3.38}, "HSE06-D3(BJ)": {"highest_filled": -5.62, "lowest_empty": -3.17}}, "dipole_e_Å": 0.21}, {"state": "the path's start", "is": "a minimum", "energy_eV": 0.0, "lengths_Å": {"H159–H160": 3.6, "Ge11–H159": 1.54, "Ge12–H160": 1.54, "Ge11–H160": 3.37}}, {"state": "the saddle", "is": "a saddle", "energy_eV": 2.28, "lengths_Å": {"H159–H160": 1.01, "Ge11–H159": 1.75, "Ge12–H160": 2.0, "Ge11–H160": 1.88}, "angles_deg": {"Ge11–H159–H160": 81, "Ge12–H160–H159": 150}, "imaginary_wavenumber_per_cm": 1096, "stiff_vibrations_per_cm": [1625], "bonded_neighbours_Å": {"Ge11": "H159 1.75, H160 1.88, Si23 2.38, Si27 2.38, Ge12 2.57", "Ge12": "Si28 2.43, Si24 2.43, Ge11 2.57", "H159": "Ge11 1.75", "H160": "Ge11 1.88"}, "loewdin_charges_e": {"Ge11": 0.13, "Ge12": -0.21, "H159": 0.02, "H160": 0.14, "mean of all atoms": 0.04}, "gap_eV": {"r²SCAN+rVV10": 1.84, "HSE06-D3(BJ)": 2.21}, "dipole_e_Å": 0.22}, {"state": "the path's end", "is": "a minimum", "energy_eV": 1.48, "lengths_Å": {"H159–H160": 0.74, "Ge11–H159": 3.12, "Ge12–H160": 4.33, "Ge11–H160": 3.03}, "stiff_vibrations_per_cm": [4376], "bonded_neighbours_Å": {"Ge11": "Si23 2.38, Si27 2.38, Ge12 2.48", "Ge12": "Si24 2.47, Si28 2.47, Ge11 2.48", "H159": "H160 0.74", "H160": "H159 0.74"}, "loewdin_charges_e": {"Ge11": 0.19, "Ge12": -0.16, "H159": 0.04, "H160": 0.04, "mean of all atoms": 0.04}, "gap_eV": {"r²SCAN+rVV10": 1.31, "HSE06-D3(BJ)": 1.73}, "dipole_e_Å": 0.18}, {"state": "the surface after the step", "is": "a minimum", "bonded_neighbours_Å": {"Ge11": "Si23 2.38, Si27 2.38, Ge12 2.48", "Ge12": "Si24 2.47, Si28 2.47, Ge11 2.48"}, "loewdin_charges_e": {"Ge11": 0.19, "Ge12": -0.16, "mean of all atoms": 0.04}, "gap_eV": {"r²SCAN+rVV10": 1.23, "HSE06-D3(BJ)": 1.65}, "band_edges_from_the_vacuum_eV": {"r²SCAN+rVV10": {"highest_filled": -5.28, "lowest_empty": -4.05}, "HSE06-D3(BJ)": {"highest_filled": -5.47, "lowest_empty": -3.83}}, "dipole_e_Å": 0.16}, {"state": "the leaving gas", "is": "a molecule of H₂", "lengths_Å": {"H159–H160": 0.74}, "stiff_vibrations_per_cm": [4426], "bonded_neighbours_Å": {"H159": "H160 0.74", "H160": "H159 0.74"}, "loewdin_charges_e": {"H159": 0.04, "H160": 0.04, "mean of all atoms": 0.04}, "homo_lumo_gap_eV": {"r²SCAN+rVV10": 10.91, "HSE06-D3(BJ)": 11.49}}]}, "structures": {"about": "Positions in Å of the reacting groups and the atoms that hold them, with the vacuum along +z. The slab is periodic in its plane, so two bonded atoms may be printed a cell apart. The minima and saddles are r²SCAN+rVV10's.", "the path's start": "Ge11 8.36 7.69 15.03; Ge12 10.85 7.69 15.03; Si23 7.79 5.74 13.77; Si24 11.43 5.74 13.77; Si27 7.79 9.63 13.77; Si28 11.43 9.63 13.77; H159 7.81 7.69 16.46; H160 11.41 7.69 16.46", "the saddle": "Ge11 8.52 7.69 14.73; Ge12 11.03 7.69 15.27; Si23 7.78 5.65 13.73; Si24 11.43 5.79 13.80; Si27 7.78 9.72 13.73; Si28 11.43 9.59 13.80; H159 8.37 7.69 16.47; H160 9.38 7.68 16.39", "the path's end": "Ge11 8.75 7.69 14.65; Ge12 11.11 7.69 15.40; Si23 7.78 5.70 13.75; Si24 11.43 5.82 13.81; Si27 7.78 9.67 13.75; Si28 11.43 9.55 13.81; H159 6.56 7.67 16.88; H160 7.20 7.65 17.26"}, "run_times": ["relaxations with the learned potential PET-MAD and D3(BJ) (160 atoms): 35 s on 8 vCPUs (AMD EPYC).", "search for the step's paths with the learned potential PET-MAD and D3(BJ) (160 atoms): 931 s on 16 vCPUs (Intel Xeon).", "r²SCAN+rVV10 relaxation in our DFT code, with the learned potential PET-MAD choosing the steps, 4 runs (158 to 160 atoms): 47 to 67 s each on 16 vCPUs (AMD EPYC).", "r²SCAN+rVV10 single point in our DFT code, with a search for lower electronic states, 8 runs (158 to 160 atoms): 77 to 496 s each on 16 vCPUs (AMD EPYC).", "r²SCAN+rVV10 search for saddles and their ends in our DFT code, with the learned potential PET-MAD choosing the steps (160 atoms): 465 s on 16 vCPUs (AMD EPYC).", "r²SCAN+rVV10 relaxation of a molecule in our DFT code, with the learned potential PET-MAD choosing the steps (2 atoms): 15 s on 8 vCPUs (AMD EPYC).", "r²SCAN+rVV10 single point of a molecule in our DFT code, with a search for lower electronic states (2 atoms): 16 s on 8 vCPUs (AMD EPYC).", "rev-vdW-DF2 single point of a molecule in our DFT code, with a search for lower electronic states (2 atoms): 10 s on 8 vCPUs (AMD EPYC).", "RPBE single point of a molecule in our DFT code, with a search for lower electronic states (2 atoms): 6 s on 8 vCPUs (AMD EPYC).", "HSE06-D3(BJ) single point of a molecule in our DFT code, with a search for lower electronic states (2 atoms): 10 s on 8 vCPUs (AMD EPYC).", "ωB97M-V single point of a molecule in our DFT code, with a search for lower electronic states (2 atoms): 24 s on 8 vCPUs (AMD EPYC).", "rev-vdW-DF2 single point in our DFT code, with a search for lower electronic states (160 atoms): 69 s on 16 vCPUs (AMD EPYC).", "RPBE single point in our DFT code, with a search for lower electronic states (160 atoms): 40 s on 16 vCPUs (AMD EPYC).", "HSE06-D3(BJ) single point in our DFT code, with a search for lower electronic states (160 atoms): 26 s on one H200.", "ωB97M-V single point in our DFT code, with a search for lower electronic states (160 atoms): 59 s on one H200.", "rev-vdW-DF2 single points on 3 structures in our DFT code, with a search for lower electronic states (160 atoms): 164 s on 16 vCPUs (AMD EPYC).", "RPBE single points on 3 structures in our DFT code, with a search for lower electronic states (160 atoms): 129 s on 16 vCPUs (AMD EPYC).", "HSE06-D3(BJ) single points on 3 structures in our DFT code, with a search for lower electronic states (160 atoms): 82 s on one H200.", "ωB97M-V single points on 3 structures in our DFT code, with a search for lower electronic states (160 atoms): 195 s on one H200.", "r²SCAN+rVV10 force constants by finite differences in our DFT code, 4 runs (158 to 160 atoms): 330 to 450 s each on 16 vCPUs (AMD EPYC).", "r²SCAN+rVV10 force constants by finite differences in our DFT code (2 atoms): 27 s on 8 vCPUs (AMD EPYC).", "single points of a molecule or a capped cluster in HSE06-D3(BJ), ωB97M-V, r²SCAN+rVV10, in a triple-zeta basis, in our DFT code, 5 runs (2 to 23 atoms): 4 to 36 s each on 8 vCPUs (AMD EPYC).", "CCSD(T) of a molecule or a capped cluster in a triple-zeta basis, with MP2 in a quadruple-zeta one, in our DFT code, 4 runs (21 to 23 atoms): 71 to 117 s each on 32 vCPUs (AMD EPYC).", "CCSD(T) of a molecule or a capped cluster in a triple-zeta basis, with MP2 in a quadruple-zeta one, in our DFT code (2 atoms): 4 s on 8 vCPUs (AMD EPYC)."]}